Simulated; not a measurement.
{"formula": "VP2O7", "space_group": "P2_1", "property": "piezoelectric response", "method": {"name": "r²SCAN+U (U = 1 eV on V), from the Berry phases and stresses of strained cells, the Born charges and the vibrations at Γ, at 0 K, with those charges from Berry phases, and with the electronic permittivity in HSE06, in its magnetic order", "program": "dft", "known_error": "In our tests of r²SCAN on three crystals like wurtzite, d₃₃ was 2 to 20% from the measured one, and a soft crystal's coefficients, or those whose electrons' and atoms' parts largely cancel, can be much further off; none of those tests was on a magnet."}, "notes": ["Perturbation theory here doesn't take r²SCAN with spin, so the electronic permittivity, on which k² and g rest in part, is HSE06's. In our tests HSE06's electronic permittivity was 5% below the measured one in MnO, and 7 to 25% below PBEsol+U's in four oxides.", "The coefficients are the independent ones of one domain, in Voigt's notation, with x along a and y in the plane of a and b. e is for a held strain, and d for a free crystal. Both change sign in the inverted crystal.", "The remaining notes are on the crystal's structure and ground state.", "r²SCAN+U can choose the wrong magnetic order, or give one to a crystal that really has none.", "A U can give moments to a compound with one d electron that really has none, as it does the metal SrVO₃, and VO₂, whose ions really pair."], "caution": "The crystal's structure or ground state is in some doubt; see the notes after the results.", "structure": {"cell": {"a": 4.803, "b": 7.908, "c": 6.891, "beta": 105.98}, "sites": [["V", "2a", 0.2122, 0, 0.2263], ["P", "2a", 0.2335, 0.2689, 0.602], ["P", "2a", 0.3927, 0.6822, 0.0094], ["O", "2a", 0.0294, 0.8251, 0.3296], ["O", "2a", 0.1358, 0.1669, 0.4111], ["O", "2a", 0.1559, 0.5511, 0.9634], ["O", "2a", 0.2799, 0.8604, 0.0145], ["O", "2a", 0.4111, 0.1391, 0.7687], ["O", "2a", 0.4117, 0.1721, 0.1317], ["O", "2a", 0.4257, 0.4189, 0.5903]], "relaxed_in": "r²SCAN+U (U = 1 eV on V)", "starting_structure": "a measured one from the Crystallography Open Database"}, "values": {"largest_longitudinal_e_C_per_m2": 0.43, "largest_longitudinal_d_pC_per_N": 3.8, "largest_shear_d_pC_per_N": 8.8, "size_of_hydrostatic_d_pC_per_N": 4.4, "largest_longitudinal_g_mV_m_per_N": 49.0, "largest_thickness_coupling_k2_percent": 1.5, "largest_shear_thickness_coupling_k2_percent": 2.3, "largest_clamped_film_e31f_C_per_m2": 0.49, "largest_harvesting_figure_GPa": 2.4, "e_C_per_m2": {"e14": 0.01, "e16": 0.07, "e21": -0.43, "e22": -0.01, "e23": -0.4, "e25": -0.07, "e34": -0.35, "e36": -0.02}, "d_pC_per_N": {"d14": 0.6, "d16": 1.3, "d21": -2.3, "d22": 3.6, "d23": -5.8, "d25": -3.3, "d34": -5.1, "d36": -2.3}, "elastic_constants_GPa": {"C11": 185, "C12": 50.7, "C13": 48.6, "C22": 111, "C23": 74.0, "C33": 109, "C44": 79.6, "C55": 38.8, "C66": 58.3, "C15": -26.7, "C25": -38.3, "C35": -22.7, "C46": -22.2}}, "ground_state": {"method": "r²SCAN+U", "program": "dft", "energy_above_hull_meV_per_atom": 0, "magnetic_order": "ferromagnetic", "kind_of_order_is_decided_in_this_method": false}, "notes_on_the_results": {"notes": ["The longitudinal e is largest in size along (x, y, z) = (0.08, 0.58, 0.81), at −0.43 C/m². Of that, +0.24 comes from the electrons with the atoms held, and −0.67 from the atoms' shifts.", "A plate's most nearly longitudinal thickness vibration has a coupling k² of up to 1.5%, with the plate's normal along (x, y, z) = (0.33, 0.41, 0.85). Along it, the static permittivity with the cell held is 8.3, and the stiffness against stretching is 107 GPa. A shear thickness vibration's k² is up to 2.3%, with the normal along (x, y, z) = (0.20, 0.00, 0.98). Its motion is along (x, y, z) = (0.00, 1.00, 0.00), with an e of 0.34 C/m² in size and a stiffness at zero field of 70.3 GPa. The static permittivity along that normal is 7.8.", "In a film that its substrate holds in the plane, the transverse coefficient e₃₁,f, which is the charge on its faces for a stretch in the plane, is up to 0.49 C/m² in size, with the film's normal along b. With that normal, e₃₁,f is −0.49 C/m² for a stretch along (x, y, z) = (0.78, 0.00, 0.62), against −0.32 for one across that. Of the −0.49, +0.06 comes from the electrons with the atoms held, and −0.55 from the atoms' shifts, to which the vibration at 357 cm⁻¹ (89% O, by kinetic energy) gives −0.36. The harvesting figure e₃₁,f²/ε is up to 2.4 GPa, with the normal along b, where the film's relative permittivity is 11.4.", "In size, the largest longitudinal d is 3.8 pC/N, along (x, y, z) = (0.20, 0.50, 0.84). The largest voltage coefficient g of a plate with electrodes on its faces, which is d over the free crystal's permittivity, both along its normal, is 49.0 mV m/N, along (x, y, z) = (0.24, 0.47, 0.85). The largest shear coefficient of any cut is 8.8 pC/N in size, with the field along (x, y, z) = (0.12, 0.85, 0.51), and the shear in a plane that contains the field. The hydrostatic coefficient, which is the polarisation that an equal pressure on all sides gives, is 4.4 pC/N in size. For a field along the polar axis, in whichever sense gives the larger result, the least of the three principal strain coefficients is −3.6 pC/N.", "For comparison, the crystal was relaxed again and calculated wholly in PBEsol, with a U of 2.4 eV on V. Its volume there is 1.1% larger. Its gap on the k-mesh is then 1.10 eV. That gives a largest longitudinal e of 0.45 C/m² and d of 5.2 pC/N. That relaxation, and any run in PBEsol with phonons or Berry phases, count in this record's times, but not in its values.", "The remaining notes are on the crystal's structure and ground state.", "The magnetic order is undecided, since the lowest states are too close to rank with confidence.", "The gap depends on the order: in r²SCAN+U and on the same k-points, another state, with opposed spins and no net moment, has a gap that is 0.26 eV wider."]}, "run_times": {"this_property": ["r²SCAN+U finite-difference Γ-point phonons with their ground state (20 atoms, 108 k-points, spin-polarised): 40 min on 16 vCPUs (AMD EPYC).", "r²SCAN+U single point with Berry-phase polarisation, 70 runs (20 atoms, spin-polarised): from 30 s (175 k-points) to 90 s (240 k-points) on 16 vCPUs, summing to 67 min.", "HSE06 single point (20 atoms, 36 k-points, spin-polarised): 7.3 min on 16 vCPUs (AMD EPYC).", "HSE06 DFPT permittivity and Born charges with their ground state (20 atoms, 36 k-points, further k-points of its own for the field's response, spin-polarised): 5.2 min on 32 vCPUs (AMD EPYC).", "PBEsol+U single point, 4 runs (20 atoms, spin-polarised): from 15 s (20 k-points, light settings) to 32 s (40 k-points) on 4 vCPUs (AMD EPYC), summing to 85 s.", "PBEsol+U single point (20 atoms, 144 k-points, spin-polarised): 24 s on 16 vCPUs (AMD EPYC).", "PBEsol+U search for the lowest filling of the orbitals, 2 runs (20 atoms, 12 k-points, spin-polarised, light settings): 18 s to 1.8 min each on 4 vCPUs (AMD EPYC).", "PBEsol+U relaxation (20 atoms, 40 k-points, spin-polarised, 8 steps): 22 s on 16 vCPUs (AMD EPYC).", "PBEsol+U single point with band energies, 2 runs (20 atoms, 144 k-points, spin-polarised): 22 s (bands at 6 k-points) and 46 s (bands at 109 k-points) on 16 vCPUs (AMD EPYC).", "PBEsol+U DFPT Γ-point phonons, permittivity and Born charges with their ground state (20 atoms, 108 k-points, further k-points of its own for the field's response, spin-polarised): 4.7 min on 16 vCPUs (AMD EPYC).", "PBEsol+U single point with Berry-phase polarisation, 9 runs (20 atoms, 175 k-points, spin-polarised): 18 to 44 s each on 16 vCPUs, summing to 4.1 min.", "Together these used 36 vCPU-hours."]}}